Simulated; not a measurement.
{"what": "The least recoil energy that knocks SCl off a surface, as in sputtering and in the ion step of plasma atomic layer etching", "surface": "a monolayer of MoS₂, then modified (added Cl: 16 in the cell, or 11.5 per nm²)", "kick": "It's given to the group SCl, led by its S, along the outward normal. All its atoms get the same velocity, whereas a real collision usually hits one. Of a recoil of the S alone, only 47% would be the motion of the group as a whole, so its threshold could be quite different.", "series": "Other records change the material, its ending, the modifier, its coverage, the kicked atoms or the angle.", "method": "Born–Oppenheimer molecular dynamics in plane-wave PAW DFT, with r²SCAN in VASP, a cutoff of 400 eV and no dipole correction. It has Γ alone, Gaussian smearing of 0.08 eV, whose free energy it follows, and the PAW files Cl, Mo and S.", "search": "The kicked atoms are given one common velocity, and the rest start still, at 0 K. Velocity Verlet moves them on VASP's forces, with no thermostat and a time step that keeps each move under about 0.1 Å. As bonds stretch, the electrons are solved again from spin-polarised starts, and a lower state is taken. A trial near the threshold then goes back to about where that state became the lower. The energy that it still gains is added to the outward motion of the kicked atoms and their ligands. A trial ends once the leading atom has turned back, or has come clear, with whatever it carries, by 2.5 Å more than the covalent radii's sum and at least 4 Å, or by 0.8 Å less once it's over the whole slab and pulled by under 0.2 eV/Å. One that does neither in 1.6 ps or 700 steps, or that nears the slab's next image, counts as not leaving. One that is clear counts as leaving if it has energy to spare. That is its kinetic energy along the normal, less the binding that remains and the numerical drift of the total energy, of which a hot molecule, or one with atoms that weren't kicked, is charged only its rise's share. The binding comes from the slab and the fragment calculated apart, each neutral and as it stands. Kicks are tried until one that takes it off and one that doesn't lie within 6%. That assumes that a stronger kick never does less, which can fail where the atom runs into others or can take them with it.", "limits": "This is one site and one direction, and counts only the first flight. What leaves is taken to be neutral, and the electrons stay in their lowest state that was found. Their total spin is free to change, which a real flight may be too quick for, and would then cost more. There are no vibrations, which would spread the threshold, and no spin–orbit coupling, which would lower it for a heavy open-shell atom. It isn't the ion energy at which sputtering begins, since an ion passes on only part of its energy, and that has to be turned outwards.", "check_against_measurements": "Three thresholds in r²SCAN were checked against electron-beam damage. A threshold's largest part is the energy to free an atom, which was checked by 24 elements' cohesive energies, without zero-point or spin–orbit terms. In r²SCAN those are a mean of 0.36 eV (6%) off, and the differences between elements 0.51 eV (25%), of which 94% have the right sign. The three thresholds meet the marks that were set beforehand, and those differences miss theirs, of 20%. Neither check has a surface of this sort, so it's unchecked.", "slab": "Mo₁₆Cl₁₆S₃₂, over 140 Å². The sheet has the bulk crystal's lattice, and hangs free. The modified layer is the lowest, in r²SCAN+rVV10 in our DFT code, of those that learned potentials proposed after 30,579 trial structures. A plasma leaves a layer that is less ordered, and often thicker. Its lattice is r²SCAN+rVV10's, from our DFT code. Its free atoms were relaxed in r²SCAN in VASP, to a largest force of 0.04 eV/Å.", "threshold_in_r²SCAN": {"no_threshold": "The search was stopped unfinished, for want of computing time. A kick of 4.256 eV took the S off, as SCl. The threshold may be much lower."}, "the_kicked_atoms": {"about": "In r²SCAN, before the kick. Bonds are judged by distance, up to 1.25 times the covalent radii's sum, but none is counted between a compound's cations, and only one for an H on a non-metal. Bader's charges scatter by about 0.1 e between like atoms.", "kicked_mass_Da": 67.5, "depth_of_the_S_under_the_highest_atom_Å": 6.38, "bonds_to_the_rest_Å": {"S–Mo": [2.39, 2.4]}, "bonds_within_the_group_Å": {"S–Cl": [2.05]}, "in_the_way": "Going straight, a kicked S would pass 1.64 Å from Cl 62. They're 5.30 Å apart at rest, and their covalent radii sum to 2.07. So it probably has to squeeze past, and the threshold may not be a measure of its bonds alone.", "Bader_charges_e": {"the_kicked_S": -0.06, "the_whole_group": -0.28, "mean_of_the_atoms_that_hold_it": {"Mo": 1.15}}, "the_slab's_gap_on_these_k_points_eV": 0.17, "the_slab's_moment_μB": 2.0}, "frozen_removal_energy": {"about": "The energy to take the kicked atoms far away with every atom frozen, theirs and the slab's, as single points on the r²SCAN structure. The slab and the free atoms are each neutral, and each the lowest that a few starting spins led to. The other methods start from r²SCAN's electronic states, and only rVV10 has long-range dispersion. Nothing relaxes, so it's more than a desorption energy.", "eV": {"r²SCAN": 3.18, "r²SCAN+rVV10": 3.62, "PBEsol": 3.6, "RPBE": 2.17, "HSE06": 2.94}, "the_methods": "agree that it costs energy", "spread_eV": 1.45, "spread_%_of_r²SCAN's": 45.5, "moments_in_r²SCAN_μB": {"free SCl": 1, "the slab that is left": 1.01}}, "trials_in_r²SCAN": [{"kick_eV": 4.256, "outcome": "SCl leaves", "after_fs": 982, "steps_calculated": 237, "highest_rise_of_the_group's_centre_Å": 9.96, "kinetic_energy_along_the_normal_eV": 0.18, "binding_that_remains_eV": 0.08, "spare_eV": 0.12, "drift_of_the_total_energy_%_of_the_kick": -0.4}, {"kick_eV": 4.49, "outcome": "SCl leaves", "after_fs": 831, "steps_calculated": 203, "highest_rise_of_the_group's_centre_Å": 10.26, "kinetic_energy_along_the_normal_eV": 0.29, "binding_that_remains_eV": 0.06, "spare_eV": 0.24, "drift_of_the_total_energy_%_of_the_kick": -0.3}, {"kick_eV": 4.752, "outcome": "SCl leaves", "after_fs": 473, "steps_calculated": 125, "highest_rise_of_the_group's_centre_Å": 7.52, "kinetic_energy_along_the_normal_eV": 0.57, "binding_that_remains_eV": 0.05, "spare_eV": 0.52, "drift_of_the_total_energy_%_of_the_kick": 0.1}], "the_slowest_flight_that_left": {"about": "In r²SCAN, after the kick of 4.256 eV. The rise, the kinetic energy and the pull are along the normal, for the centre of mass of the kicked atoms with any ligands that hung on them, less any that have broken away. Their moment is that within the PAW spheres, which hold only part of it.", "columns": ["fs", "rise_Å", "kinetic_energy_eV", "the_cell's_potential_energy_eV", "pull_back_eV_per_Å", "moment_μB"], "rows": [[15.86, 0.53, 3.44, 0.79, 2.37, 0.01], [34.33, 1.05, 2.19, 1.89, 2.31, 0.04], [56.75, 1.54, 1.19, 2.6, 1.73, 0.04], [86.42, 2.0, 0.64, 2.81, 0.7, 0.53], [128.88, 2.51, 0.44, 2.91, 0.18, 0.61], [175.59, 3.01, 0.37, 3.0, 0.1, 0.59], [226.55, 3.52, 0.32, 3.02, 0.07, 0.69], [281.76, 4.03, 0.29, 2.93, 0.05, 0.7], [336.97, 4.52, 0.28, 3.06, -0.02, 0.68], [392.17, 5.02, 0.29, 3.06, -0.03, 0.69], [447.38, 5.53, 0.3, 3.14, -0.01, 0.69], [502.58, 6.03, 0.29, 3.02, 0.03, 0.7], [557.79, 6.53, 0.27, 3.05, 0.04, 0.73], [613.0, 7.0, 0.25, 3.04, -0.01, 0.73], [672.45, 7.51, 0.26, 3.13, -0.02, 0.75], [731.9, 8.02, 0.25, 3.09, 0.05, 0.83], [795.6, 8.53, 0.21, 3.15, -0.03, 0.8], [855.05, 9.0, 0.22, 3.23, 0.01, 0.73], [923.0, 9.53, 0.2, 3.12, 0.05, 0.7]], "hardest_pull_eV_per_Å": 2.44, "at_a_rise_of_Å": 0.79, "as_SCl_comes_clear": {"angle_from_the_normal_deg": 44, "kinetic_energy_of_its_sideways_motion_eV": 0.17, "kinetic_energy_of_its_rotation_and_vibration_eV": 0.13, "kinetic_energy_of_the_slab_eV": 0.61, "largest_move_of_an_atom_of_the_slab_Å": 1.24}}, "tests_of_the_method": {"The frozen removal energy in r²SCAN on a shifted 2×2 mesh": {"eV": 3.18, "difference_eV": 0.0, "difference_%": 0.1}}, "structure": {"about": "In Å, with atoms counted from 0.", "cell": [[12.693, 0.0, 0.0], [-6.346, 10.992, 0.0], [0.0, 0.0, 23.1]], "symbols": ["S", "S", "S", "S", "S", "S", "S", "S", "S", "S", "S", "S", "S", "S", "S", "S", "Mo", "Mo", "Mo", "Mo", "Mo", "Mo", "Mo", "Mo", "S", "S", "S", "S", "S", "S", "S", "S", "Mo", "Mo", "Mo", "Mo", "Mo", "Mo", "Mo", "Mo", "S", "S", "S", "S", "S", "S", "S", "S", "Cl", "Cl", "Cl", "Cl", "Cl", "Cl", "Cl", "Cl", "Cl", "Cl", "Cl", "Cl", "Cl", "Cl", "Cl", "Cl"], "positions": [[1.571, 0.998, 1.98], [0.201, 3.855, 2.319], [-1.552, 6.429, 1.958], [-3.105, 9.164, 1.894], [4.832, 0.871, 1.883], [3.199, 3.672, 1.941], [1.616, 6.412, 2.038], [0.057, 9.158, 1.991], [7.97, 0.884, 1.962], [6.37, 3.688, 1.954], [4.726, 6.456, 1.914], [3.364, 9.296, 2.364], [11.081, 0.99, 1.939], [9.55, 3.697, 1.946], [7.969, 6.417, 1.904], [6.316, 9.211, 2.076], [-0.217, 1.958, 3.437], [-1.632, 4.654, 3.572], [-3.156, 7.361, 3.493], [-4.678, 10.027, 3.434], [3.343, 1.885, 3.396], [-0.037, 4.198, 9.111], [-0.021, 7.346, 3.54], [-1.569, 10.081, 3.514], [1.591, 1.019, 4.783], [-0.106, 3.721, 5.296], [-1.625, 6.473, 5.106], [-3.178, 9.18, 5.057], [4.779, 0.917, 5.054], [5.936, 3.754, 7.001], [-1.065, 3.311, 7.046], [-0.029, 9.163, 5.116], [3.133, 7.309, 3.549], [1.56, 10.095, 3.606], [0.012, 12.784, 3.489], [-1.596, 15.634, 3.462], [6.357, 7.269, 3.453], [2.441, 9.976, 9.119], [3.114, 12.876, 3.511], [1.63, 15.613, 3.494], [4.779, 6.432, 5.042], [3.129, 9.136, 5.327], [1.566, 11.951, 5.105], [-0.008, 14.675, 4.96], [7.939, 6.444, 5.042], [6.217, 9.23, 4.815], [2.491, 8.437, 7.134], [3.142, 14.694, 5.065], [-0.896, 6.289, 8.627], [0.851, 2.051, 9.568], [7.697, 3.655, 7.936], [2.078, 11.067, 11.094], [1.715, 7.936, 9.841], [1.966, 4.637, 8.026], [-2.108, 3.348, 9.812], [-6.115, 8.93, 6.812], [1.635, 1.141, 6.797], [1.533, 6.323, 5.095], [3.198, 3.66, 5.059], [4.701, 11.906, 5.074], [0.354, 10.778, 8.437], [0.562, 4.942, 11.191], [4.588, 9.456, 9.851], [3.455, 11.555, 7.836]], "held_atoms": [], "kicked_atoms": [45, 55], "direction_of_the_kick": [0, 0, 1], "moves_of_over_0.2_Å_by_the_end_of_the_trial_at_4.256_eV": {"S 0": [-0.03, 0.1, 0.55], "S 1": [-0.06, 0.11, 0.64], "S 2": [-0.09, 0.08, 0.48], "S 3": [-0.14, 0.18, 0.61], "S 4": [-0.18, 0.23, 0.71], "S 5": [-0.25, 0.27, 0.85], "S 6": [-0.08, 0.25, 0.29], "S 7": [-0.16, 0.23, 0.46], "S 8": [-0.04, 0.15, 0.51], "S 9": [-0.15, 0.13, 0.6], "S 10": [0.03, 0.08, 0.59], "S 11": [-0.21, -0.01, 0.28], "S 12": [0.06, 0.22, 0.45], "S 13": [-0.09, 0.11, 0.5], "S 14": [-0.13, 0.13, 0.58], "S 15": [-0.33, 0.26, 0.96], "Mo 16": [0.13, -0.06, 0.59], "Mo 17": [-0.09, -0.01, 0.51], "Mo 18": [-0.07, 0.08, 0.53], "Mo 19": [-0.12, 0.16, 0.61], "Mo 20": [-0.27, 0.08, 0.77], "Mo 21": [-0.54, 0.15, 0.49], "Mo 22": [0.01, 0.17, 0.34], "Mo 23": [-0.09, 0.14, 0.59], "S 24": [-0.08, -0.12, 0.86], "S 25": [-0.09, -0.02, 0.56], "S 26": [0.06, 0.09, 0.41], "S 27": [-0.08, 0.06, 0.55], "S 28": [-0.05, 0.14, 0.61], "S 29": [0.07, 0.27, 0.63], "S 30": [0.03, -0.27, 0.55], "S 31": [-0.02, 0.07, 0.47], "Mo 32": [0.0, 0.07, 0.44], "Mo 33": [-0.07, 0.08, 0.41], "Mo 34": [-0.03, 0.17, 0.59], "Mo 35": [-0.08, 0.11, 0.68], "Mo 36": [-0.02, 0.21, 0.6], "Mo 37": [-0.14, -0.04, 0.35], "Mo 38": [0.05, 0.09, 0.45], "Mo 39": [-0.1, 0.1, 0.56], "S 40": [-0.02, 0.23, 0.59], "S 41": [0.02, 0.08, 0.3], "S 42": [0.07, 0.06, 0.45], "S 43": [-0.05, 0.13, 0.63], "S 44": [-0.01, 0.1, 0.57], "S 45": [4.56, -4.5, 10.09], "S 46": [0.06, 0.1, 0.31], "S 47": [-0.07, 0.04, 0.54], "Cl 48": [-1.01, -0.14, 0.33], "Cl 49": [-0.21, 0.57, 0.94], "Cl 50": [0.1, 0.16, 0.55], "Cl 51": [-0.17, 0.0, 0.36], "Cl 52": [-0.82, 0.24, -0.06], "Cl 53": [-0.7, 0.6, 0.55], "Cl 54": [-0.44, -0.08, 0.51], "Cl 55": [5.04, -4.15, 9.84], "Cl 56": [0.52, -0.56, 0.96], "Cl 57": [-0.06, 0.1, 0.34], "Cl 58": [-0.08, 0.15, 0.79], "Cl 59": [0.0, -0.08, 0.43], "Cl 60": [0.25, 0.49, 0.05], "Cl 61": [-0.8, 0.6, 0.44], "Cl 62": [-0.64, -0.78, 0.72], "Cl 63": [0.57, -0.34, 0.89]}}, "run_times": ["r²SCAN relaxation in VASP, 2 runs (64 atoms): 2,174 to 3,689 s each on 16 vCPUs (AMD EPYC).", "single point in VASP (r²SCAN), 7 runs (62 to 64 atoms): 584 to 1,934 s each on 16 vCPUs (AMD EPYC, Intel Xeon).", "single points of a free atom or molecule in VASP, in several spin states (r²SCAN), 4 runs (2 atoms): 75 to 110 s each on 16 vCPUs (AMD EPYC, Intel Xeon).", "a leg of a r²SCAN trajectory in VASP, 30 runs (64 atoms): 2,398 to 6,310 s each on 16 vCPUs (AMD EPYC, Intel Xeon).", "single points in VASP (r²SCAN, r²SCAN+rVV10, PBEsol, RPBE), 2 runs (62 to 64 atoms): 864 to 1,185 s each on 16 vCPUs (AMD EPYC).", "single points of a free atom or molecule in VASP, in several spin states (r²SCAN, r²SCAN+rVV10, PBEsol, RPBE) (2 atoms): 104 s on 16 vCPUs (AMD EPYC).", "r²SCAN single point in VASP, with Bader's charges by critic2 (64 atoms): 343 s on 16 vCPUs (AMD EPYC).", "single points in VASP (r²SCAN, HSE06), 2 runs (62 to 64 atoms): 2,386 to 2,575 s each on 16 vCPUs (AMD EPYC, Intel Xeon).", "single points of a free atom or molecule in VASP, in several spin states (r²SCAN, HSE06) (2 atoms): 135 s on 16 vCPUs (AMD EPYC)."]}